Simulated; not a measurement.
{"formula": "CuGaS2", "space_group": "I-42d", "property": "relaxed structure and ground state", "method": {"name": "r²SCAN+D4", "program": "dft", "in_general": "The crystal is relaxed with density functional theory in a plane-wave PAW code, using r²SCAN+D4, with spin. That is r²SCAN, a meta-GGA functional, with the D4 correction for dispersion forces. DFT starts from a learned potential's guess (PET-MAD or PET-OMat) where that lies near the starting structure, and from the starting structure too where the guess goes far. A few collinear magnetic orders are tried wherever a moment survives, and the relaxation keeps the starting symmetry unless such an order lowers it. All this is at 0 K, for perfectly ordered crystals, without zero-point energy, spin–orbit coupling or a Hubbard U. D4 adds an attraction between pairs of atoms, whose strength goes by their elements, their numbers of neighbours and their estimated charges, and a term for triples. For many elements the pairs' strength can change abruptly with the number of neighbours, which put steps of up to 40 meV per atom in the energies of their measured crystals as we scaled the cells. Such steps turned up with Be, Na, Mg, K, Ca, Cr, Mn, Fe, Co, Ni, Rb, Sr, Tc, Ru, Pd, In, Sn, Cs, Ba, Eu, Re, Os, Tl and Pb, though seldom with some of them. Smaller ones, of up to about 7 meV per atom, also turned up with some of the other elements, most often Mo and W."}, "values": {"volume_Å3_per_atom": 18.35, "density_g_per_cm3": 4.47, "formation_energy_eV_per_atom": -0.718, "band_gap_eV": 1.32, "least_direct_gap_eV": 1.32, "magnetic_order": "none"}, "structure": {"cell": {"a": 5.296, "c": 10.466}, "sites": [["Cu", "4a", 0, 0, 0], ["Ga", "4b", 0, 0, 0.5], ["S", "8d", 0.2497, 0.25, 0.125]], "relaxed_in": "r²SCAN+D4", "starting_structure": "a measured one from the Crystallography Open Database", "before_relaxation": {"space_group": "I-42d", "cell": {"a": 5.347, "c": 10.474}, "sites": [["Cu", "4a", 0, 0, 0], ["Ga", "4b", 0, 0, 0.5], ["S", "8d", 0.2538, 0.25, 0.125]]}}, "measured": ["Measured at an unlisted temperature: a = 5.347 Å and c = 10.474 Å (Abrahams and Bernstein, The Journal of Chemical Physics, 1973; COD 9009886). The relaxed volume is 2.0% smaller. In the measured cell, the relaxed fractional coordinates put every atom within 0.03 Å of its measured place."], "notes_on_the_results": {"notes": ["Relaxed CuGaS₂: space group I-42d, 8 atoms in the primitive cell, 18.35 Å³ per atom, 4.47 g/cm³", "Neighbours: Cu has 4 S at 2.28 Å [CuS₄ tetrahedron]. Ga has 4 S at 2.29 Å [GaS₄ tetrahedron]. S has 2 Cu at 2.28 Å and 2 Ga at 2.29 Å. The shortest Cu–Cu distance is 3.72 Å, Cu–Ga 3.72 Å and Ga–Ga 3.72 Å.", "Formation energy: −0.718 eV per atom, from fcc Cu (space group Fm-3m), α-Ga (space group Cmce) and orthorhombic S₈ (space group Fddd).", "Magnetism: no moments survive from a start with parallel spins.", "Band gap (r²SCAN+D4): 1.32 eV, direct, at Γ."]}, "run_times": {"this_calculation": ["r²SCAN+D4 single point, 2 runs (8 atoms): 7 s (245 k-points) and 37 s (75 k-points, spin-polarised) on 4 vCPUs.", "r²SCAN+D4 relaxation (8 atoms, 75 k-points, 4 steps): 17 s on 4 vCPUs (AMD EPYC).", "r²SCAN+D4 single point with band energies, 2 runs (8 atoms, 75 k-points): 4 s (bands at 3 k-points) and 10 s (bands at 61 k-points) on 4 vCPUs (Intel Xeon).", "Together these used 5.0 vCPU-minutes."]}}